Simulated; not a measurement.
{"formula": "HfRuZn11", "space_group": "C2/m", "property": "plasma frequency and Fermi velocity", "method": {"name": "r²SCAN", "program": "The DFT code and BoltzTraP2 26.3.1", "known_error": "In our tests on 28 metals, its plasma frequencies missed the measured ones by 13% in the median and were mostly too high, most of all in the magnets Fe and FeSn, at 1.7 and 2.6 times the measured."}, "notes": ["BoltzTraP2 interpolated the bands from 2390 irreducible k-points. The sums over the Fermi surface are at 300 K, without spin–orbit coupling. The plasma frequency is Drude's, unscreened. All electrons are taken to have one mean free path λ, which isn't calculated. Correlations that make electrons heavier are left out."], "values": {"plasma_frequency_eV": 3.84, "rms_fermi_velocity_1e5_m_per_s": 4.77, "resistivity_times_mean_free_path_1e-16_ohm_m2": 17.0, "lowest_plasma_frequency_eV": 3.5, "highest_plasma_frequency_eV": 4.31, "resistivity_times_mean_free_path_along_best_axis_1e-16_ohm_m2": 13.6, "resistivity_times_mean_free_path_along_worst_axis_1e-16_ohm_m2": 19.6}, "structure": {"cell": {"a": 5.077, "b": 12.462, "c": 6.449, "beta": 111.34}, "sites": [["Hf", "2a", 0, 0, 0], ["Ru", "2c", 0, 0, 0.5], ["Zn", "2d", 0, 0.5, 0.5], ["Zn", "4e", 0.25, 0.25, 0], ["Zn", "8j", 0.1052, 0.394, 0.2109], ["Zn", "8j", 0.1572, 0.1727, 0.3525]], "relaxed_in": "r²SCAN", "starting_structure": "a calculated one from the Alexandria database"}, "ground_state": {"method": "r²SCAN", "program": "dft", "energy_above_hull_meV_per_atom": 72, "magnetic_order": "none"}, "notes_on_the_results": {"notes": ["The plasma frequency is 4.31 eV at 6° from the normal to the bc plane, 3.65 at 6° from c and 3.50 along b, with a root mean square of 3.84. On their own k-mesh, these sums have 0.36 states per eV and atom at the Fermi level.", "The resistivity times λ is 13.6 × 10⁻¹⁶ Ω m² at 9° from the normal to the bc plane, 19.3 along b and 19.6 at 9° from c, with a harmonic mean of 17.0."]}, "run_times": {"this_property": ["r²SCAN single point with band energies, 7 runs (13 atoms, 240 k-points): from 13 s (bands at 125 k-points) to 53 s (bands at 320 k-points) on 16 vCPUs, summing to 4.2 min.", "BoltzTraP2, band interpolation and Boltzmann transport, 4 runs (13 atoms, 5 bands): from 5 s (125 irreducible k-points) to 44 s (2,390 irreducible k-points) on 4 vCPUs (AMD EPYC), summing to 62 s.", "Together these used 72 vCPU-minutes."]}}